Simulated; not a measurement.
{"formula": "Ac2Au3Al4Ge", "space_group": "P-4m2", "property": "Bader charges", "method": {"name": "r²SCAN, with Bader's analysis of the density", "program": "our DFT code", "known_error": "In our tests on over 100 crystals, our DFT code's and VASP's mean charges of an element differed by 0.01 e in the median, and by about 0.3 e at most, in perchlorates, where our DFT code's match a calculation with all the electrons."}, "notes": ["Sites are numbered by element in the order of the structure's list, and are given only where an element's atoms differ by 0.05 e or more.", "A Bader charge is not an oxidation state: in a salt it's usually smaller, and in an alloy it also counts how the atoms share the space.", "Our own script averages the atoms' charges, and gives any maximum of the density on a bond between two like atoms of a non-metal or metalloid to those atoms.", "Electrons between the atoms, as in an electride, count as an atom's unless the density has a maximum there.", "The values leave out spin–orbit coupling."], "structure": {"cell": {"a": 4.538, "c": 10.538}, "sites": [["Ac", "2g", 0, 0.5, 0.2477], ["Au", "1a", 0, 0, 0], ["Au", "2g", 0, 0.5, 0.6276], ["Al", "1c", 0.5, 0.5, 0.5], ["Al", "1d", 0, 0, 0.5], ["Al", "2g", 0, 0.5, 0.8717], ["Ge", "1b", 0.5, 0.5, 0]], "relaxed_in": "r²SCAN", "starting_structure": "a calculated one from the Alexandria database"}, "values": {"mean_charges_e": {"Ac": 1.71, "Au": -2.6, "Al": 1.45, "Ge": -1.39}, "charges_of_unlike_sites_e": {"Au1": -2.04, "Au2": -2.88}, "mean_basin_volumes_Å3": {"Ac": 25.1, "Au": 33.4, "Al": 10.1, "Ge": 26.1}}, "ground_state": {"method": "r²SCAN", "program": "our DFT code", "energy_above_hull_meV_per_atom": 0, "magnetic_order": "none"}, "run_times": {"this_property": ["Our DFT code, r²SCAN single point with Bader charges (10 atoms, 384 k-points): 80 s on 4 vCPUs (Intel Xeon)."]}}